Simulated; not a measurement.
{"molecule": "Si(GeH3)Cl3", "what": "The cross section and rate for the ionisation of trichloro(germyl)silane by electrons, with its polarisability, in the gas", "formula": "H3Cl3GeSi", "ligands": {"GeH3": "germyl"}, "about": "Each species is calculated as one molecule in vacuum, in its lowest form found. Molecules are chosen to fill series, and some have never been made.", "series": ["The ions of M(GeH3)Cl3, in the gas", "The ions of SiCl3X, in the gas", "The ions of Si(GeH3)X3, in the gas"], "method": {"structure": "The lowest form found of the neutral, a singlet, from starts that the learned potential OrbMol-v2 proposed. It was relaxed in ωB97X-D3(BJ), in PySCF.", "cross_section": "The binary-encounter-Bethe (BEB) model of Kim and Rudd (Phys. Rev. A 50, 3954), a formula with no fitted constant, on the binding and kinetic energies of Hartree–Fock orbitals from PySCF 2.15.1. Those are in def2-TZVP. The level with the largest share (94%) of the orbital that ωB97X-D3(BJ)'s ion lacks is moved to ωB97M-V's vertical ionisation energy, as is any that lies above that, and the others keep Hartree–Fock's energies, which are often too deep. The rates depend strongly on those levels, so they're rougher than the peak. It's the total over all the ions that a collision gives, but leaves out excitation followed by autoionisation. Orbitals of like energies are listed together. Atoms beyond Ne have that basis uncontracted, and SBKJC core potentials, after Huo and Kim (Chem. Phys. Lett. 319, 576). Ionisation from those cores is left out.", "on_G₀W₀'s_levels": "The same sum, on ωB97X-D3(BJ)'s orbitals in that basis, with their binding energies from PySCF's G₀W₀ (density-fitted, by analytic continuation), and with no level moved. Each estimates a band of the photoelectron spectrum, without spin–orbit coupling, though beyond about 20 eV a real band often breaks up into satellites. Levels that DFT puts deeper than 40 eV only keep DFT's energies, and are marked so. A level's make-up is Löwdin's, in the free atoms' orbitals.", "dipole_and_polarisability": "ωB97M-V without its VV10 term, in PySCF, with all electrons in x2c-TZVPPall and diffuse functions. The polarisability is the electronic part alone, from the dipole in small static fields."}, "checks_against_measurements": ["On 13 measured peak cross sections of main-group molecules (etchants, CO2 and halides of Si, Ga, Ge and Sn), BEB on Hartree–Fock's levels is off by a mean of 1.54 Å² (20.6%), and it misses the limits that were set beforehand (20% in values, 50% in their differences, and 85% of those with the right sign). Its mean signed error is -9.8%, and its largest is 3.71 Å². Its differences between related molecules are 38% off, and 10 of the 11 that are clearly not zero have the right sign. On those 13, BEB on G₀W₀'s levels is off by 22.7%, and misses the limits too. On 7 more (alcohols, oxides of nitrogen and C2H2), which are too few to judge, the two are off by 12.5% and 20.6%, or 16.1% and 19.5% with a rough value for SiMe4.", "The rates, and the cross sections away from the peak, aren't checked.", "On 240 measured photoelectron bands up to 20 eV, of 50 small closed-shell molecules with no metal (matched in order), G₀W₀ is off by a mean of 0.24 eV (1.6%) and at most 1.0 eV, which passes the limit of 3% that was set beforehand. On 58 measured first bands of closed shells, many with heavy atoms, G₀W₀ is off by a mean of 0.15 eV (1.3%) and at most 0.5 eV, which passes the limit of 3% that was set beforehand. Radicals' aren't checked.", "On 16 measured polarisabilities (of hydrides, halides, three metallocenes and OsO4), ωB97M-V is off by a mean of 0.31 Å³ (3.6%), which passes the limit of 6% that was set beforehand, as do its trends. It had no case like this one, so this counts as unchecked."], "vertical_ionisation_energy_eV": {"ωB97M-V": 10.48, "PBE0-D3(BJ)": 10.28, "r²SCAN-D4": 10.13, "B2GP-PLYP-D3(BJ)": 10.46, "CCSD(T)": 10.61}, "Hartree–Fock_orbitals_[binding_eV,kinetic_eV,electrons]": [[11.2, 19.2, 2, "moved to the ionisation energy"], [12.6, 25.0, 2], [12.9, 22.3, 4], [13.4, 16.7, 4], [13.8, 21.8, 4], [14.8, 18.2, 2], [15.7, 21.3, 4], [18.7, 16.5, 2], [21.2, 9.2, 2], [30.1, 14.9, 4], [31.3, 12.4, 2]], "BEB_cross_section_Å²": {"12 eV": 0.236, "15 eV": 1.72, "20 eV": 5.74, "30 eV": 11.2, "50 eV": 15.2, "70 eV": 15.8, "100 eV": 15.0, "200 eV": 11.5, "500 eV": 6.49, "1000 eV": 3.87}, "its_peak": {"eV": 68, "Å²": 15.8}, "BEB_rate_coefficient_for_Maxwellian_electrons_m³_per_s": {"kT = 2 eV": {"value": 2.5e-16, "with_the_methods'_highest_and_lowest_ionisation_energies": [2.4e-16, 2.8e-16]}, "kT = 3 eV": {"value": 2.5e-15, "with_the_methods'_highest_and_lowest_ionisation_energies": [2.5e-15, 2.7e-15]}, "kT = 5 eV": {"value": 1.9e-14, "with_the_methods'_highest_and_lowest_ionisation_energies": [1.9e-14, 2e-14]}, "kT = 10 eV": {"value": 1.1e-13, "with_the_methods'_highest_and_lowest_ionisation_energies": [1.1e-13, 1.1e-13]}}, "on_G₀W₀'s_levels": {"G₀W₀_levels_[binding_eV,kinetic_eV,electrons,make-up]": [[10.7, 19.7, 2, "45% Cl 3p, 29% Ge 4p"], [11.9, 25.3, 2, "100% Cl 3p"], [12.2, 23.2, 4, "84% Cl 3p"], [12.8, 17.9, 4, "40% Cl 3p, 33% H 1s"], [13.0, 20.2, 4, "74% Cl 3p"], [13.9, 17.8, 2, "62% Cl 3p, 20% Si 3p"], [14.8, 21.1, 4, "77% Cl 3p"], [17.4, 16.5, 2, "47% Cl 3p"], [19.3, 9.1, 2, "45% Ge 4s, 26% H 1s"], [25.4, 15.0, 4, "85% Cl 3s"], [26.5, 12.2, 2, "74% Cl 3s"]], "BEB_cross_section_Å²": {"12 eV": 0.197, "15 eV": 2.37, "20 eV": 6.92, "30 eV": 12.9, "50 eV": 17.1, "70 eV": 17.6, "100 eV": 16.5, "200 eV": 12.5, "500 eV": 7.01, "1000 eV": 4.17}, "its_peak": {"eV": 65, "Å²": 17.6}, "BEB_rate_coefficient_for_Maxwellian_electrons_m³_per_s": {"kT = 2 eV": 3.1e-16, "kT = 3 eV": 3.1e-15, "kT = 5 eV": 2.3e-14, "kT = 10 eV": 1.3e-13}, "agreement": "Its first level, at 10.73 eV, is 2% above ωB97M-V's vertical ionisation energy. Its peak is 11% above that on Hartree–Fock's levels, and its rate at kT = 3 eV is 25% above theirs."}, "in_ωB97M-V": {"dipole_moment_D": 1.45, "mean_polarisability_Å³": 14.9}, "atoms_in_ωB97X-D3(BJ)_Å": "Si 0.000 0.000 0.000; Ge 0.587 -0.879 -2.099; H -0.686 -1.084 -2.924; H 1.517 0.108 -2.808; H 1.300 -2.218 -1.894; Cl -0.949 1.791 -0.211; Cl -1.248 -1.271 0.989; Cl 1.659 0.288 1.147", "run_times": ["ωB97X-D3(BJ) relaxations of a neutral species, with its vibrations, and its single points in four functionals and with spin–orbit coupling, and its ions at that structure, its Hartree–Fock orbitals and its dipole in small fields, in PySCF (8 atoms): 777 s on 4 vCPUs (AMD EPYC).", "ωB97X-D3(BJ) single points of a neutral and its cation, with the neutral's Hartree–Fock orbitals and G0W0 levels, in PySCF (8 atoms): 94 s on 4 vCPUs (Intel Xeon)."]}